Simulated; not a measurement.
{"formula": "Mg3ZnS4", "space_group": "P-43m", "property": "vacancy", "of": {"defect": "Mg vacancy", "charge": 0}, "method": {"name": "r²SCAN supercell, relaxed in a fixed cell", "program": "dft", "known_error": "In 25 pure metals the vacancy's energy was 0.3 eV from the measured one on average and up to 1.1 eV off, and five vacancies other than O's in compounds with a gap were 0.2 to 1.1 eV too low; no alloy or metallic compound was checked, and of magnetic compounds only two oxides, whose O vacancies were 0.3 and 0.9 eV too high."}, "notes": ["It is in a supercell of 64 atoms that repeats every 11.2 Å.", "In the compound the chemical potential of Mg is at most its element's, and wherever it is lower, the vacancy costs less by as much.", "Only the neutral defect was calculated, though in a crystal with a gap a charged one may cost less.", "The remaining notes are on the crystal's structure and ground state.", "The gap in r²SCAN is typically 20 to 30% too narrow, by our tests."], "caution": "Some of these results are doubtful; see the notes after them.", "values": {"formation_energy_with_its_atom_put_in_its_element_eV": 6.18, "element_as": "hcp Mg (space group P6_3/mmc)", "change_of_net_moment_muB": 0.0}, "structure": {"cell": {"a": 5.594}, "sites": [["Mg", "3c", 0, 0.5, 0.5], ["Zn", "1a", 0, 0, 0], ["S", "4e", 0.2437, 0.2437, 0.2437]], "relaxed_in": "r²SCAN", "starting_structure": "a calculated one from the Alexandria database"}, "ground_state": {"method": "r²SCAN", "program": "dft", "energy_above_hull_meV_per_atom": 35, "magnetic_order": "none"}, "notes_on_the_results": {"notes": ["With no atom moved, it would take 6.92 eV in a run without spin, and perhaps far less with spin.", "Relaxing moves the nearest atoms: 4 S by 0.02 to 0.57 Å inwards. That counts only the distance from the site, and the whole move is up to 0.99 Å. The distances that shorten by 0.4 Å or more, to under 3.6 Å, are 1 S–S from 4.06 to 2.12 Å and 4 Mg–Zn from 3.96 to 3.55 Å.", "The crystal's gap in r²SCAN is 3.58 eV, and the vacancy leaves 6.0 electrons in it, about 0.6 eV above the valence band, and 2.0 empty states in it, about 3.2 eV above the valence band.", "A learned potential (PET-OMat) gave DFT its first guess. It also pushed the atoms around this vacancy to look for other minima, and the lowest that it reached in that way led DFT to the form that counts. Such a search can miss a still lower one. Two further starting structures for DFT had a new bond between two of the vacancy's anions. Those gave no clearly lower form. Also relaxed: the same site from its first guess, 0.37 eV higher (its largest move is S's 0.06 Å and its highest filled level lies about 0.4 eV above the valence band); the same site from a starting structure with bonded anions, 0.45 eV higher (its largest move is S's 0.93 Å, its shortest new contact is S–S at 2.13 Å and its highest filled level lies about 0.8 eV above the valence band)."]}, "run_times": {"this_property": ["The learned potential PET-OMat, relaxations of a supercell with a vacancy (63 atoms, 1 defect position): 34 s on 16 vCPUs (Intel Xeon).", "r²SCAN relaxation in a fixed cell, 6 runs (4 k-points): from 15 s (63 atoms, 5 steps) to 25 s (63 atoms, spin-polarised, 4 steps) on 16 vCPUs (AMD EPYC), summing to 1.8 min.", "r²SCAN single point, 11 runs (63 atoms): from 14 s (4 k-points, spin-polarised) to 26 s (3×3×3 k-mesh) on 16 vCPUs (AMD EPYC), summing to 3.6 min.", "r²SCAN single point, 3 runs: from 6 s (8 atoms, 32 k-points) to 30 s (63 atoms, 4 k-points) on 4 vCPUs (AMD EPYC), summing to 43 s.", "Together these used 99 vCPU-minutes.", "Its runs, timed or not, include those on the perfect crystal, but not any shared ones behind its element's energy."]}}